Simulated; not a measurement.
{"formula": "TaNbC", "space_group": "P3m1", "property": "surface energy and work function", "of": {"face": "(0 0 0 1)", "terminations": ["Nb, with C at 1.27 Å beneath it as cut", "Ta, with C at 1.23 Å beneath it as cut"]}, "method": {"name": "r²SCAN on a slab", "program": "dft", "known_error": "In our r²SCAN tests, work functions were 0.2 eV too low on average and up to 0.7 (37 faces of 16 crystals), and five elements' mean surface energies within 21% of measurement; compounds' are untested."}, "notes": ["The surface stress is rough: in our test on one face of a metal, it went from 0.8 to 1.9 N/m with the mesh and the thickness.", "The cut breaks 35.6 Ta–Nb (3.05 Å) bonds per nm², for the two new faces together.", "The slab's two sides differ, so its energy and stress are their means, and any pair of numbers is in the order of the terminations.", "The slab is bare and stoichiometric. A learned potential (PET-OMat) chose its cut and starting positions, from which r²SCAN relaxed it, with its middle held. A reconstruction may have been missed, and no other thickness was tried.", "The values leave out spin–orbit coupling."], "structure": {"cell": {"a": 3.121, "c": 4.964}, "sites": [["Ta", "1a", 0, 0, 0], ["Nb", "1b", "1/3", "2/3", 0.4962], ["C", "1c", "2/3", "1/3", 0.7512]], "relaxed_in": "r²SCAN", "starting_structure": "a calculated one from the Alexandria database", "slab": {"atoms": 9, "thickness_A": 14.9, "surface_cell": {"a": 3.12, "b": 3.12, "gamma": 120.0}}}, "values": {"mean_surface_energy_J_per_m2": 2.88, "work_function_eV": [4.62, 4.94], "mean_tensile_surface_stress_averaged_over_directions_N_per_m": 2.5, "outer_atoms_move_out_from_slab_middle_A": [{"Nb": -0.03}, {"Ta": -0.03}]}, "ground_state": {"method": "r²SCAN", "program": "dft", "energy_above_hull_meV_per_atom": 3, "magnetic_order": "none"}, "run_times": {"this_property": ["The learned potential PET-OMat, first guess at the structure, which DFT may not use (3 atoms): 9 s on 4 vCPUs (AMD EPYC).", "The learned potential PET-OMat, screening and relaxations of candidate slabs, 3 runs (at most 112 atoms): from 17 s (1 face) to 1.8 min (12 faces) on 16 vCPUs (Intel Xeon), summing to 2.4 min.", "r²SCAN relaxation in a fixed cell (9 atoms, 144 k-points, cell with vacuum, 4 steps): 20 s on 4 vCPUs (AMD EPYC).", "r²SCAN relaxation in a fixed cell, 2 runs (cell with vacuum, 5 steps): 31 s (18 atoms, 96 k-points) and 49 s (21 atoms, 84 k-points) on 16 vCPUs (AMD EPYC).", "r²SCAN single point, 4 runs: from 17 s (3 atoms, 4,536 k-points) to 73 s (3 atoms, 5,040 k-points) on 4 vCPUs (AMD EPYC), summing to 3.0 min.", "r²SCAN single point, 2 runs (cell with vacuum): 27 s (18 atoms, 198 k-points) and 53 s (21 atoms, 180 k-points) on 16 vCPUs (AMD EPYC).", "Together these used 95 vCPU-minutes.", "These runs were for 3 cuts of its faces together."]}}